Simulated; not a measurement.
{"formula": "ScAgAl", "space_group": "P6_3/mmc", "property": "Bader charges", "method": {"name": "r²SCAN, with Bader's analysis of the density", "program": "our DFT code", "known_error": "In our tests on over 100 crystals, our DFT code's and VASP's mean charges of an element differed by 0.01 e in the median, and by about 0.3 e at most, in perchlorates, where our DFT code's match a calculation with all the electrons."}, "notes": ["A Bader charge is not an oxidation state: in a salt it's usually smaller, and in an alloy it also counts how the atoms share the space.", "Our own script averages the atoms' charges, and gives any maximum of the density on a bond between two like atoms of a non-metal or metalloid to those atoms.", "Electrons between the atoms, as in an electride, count as an atom's unless the density has a maximum there."], "caution": "The crystal's structure or ground state is in some doubt; see the notes after the results.", "values": {"mean_charges_e": {"Sc": 1.51, "Ag": -2.01, "Al": 0.5}, "mean_basin_volumes_Å3": {"Sc": 12.0, "Ag": 28.5, "Al": 15.6}}, "structure": {"cell": {"a": 4.509, "c": 6.373}, "sites": [["Sc", "2a", 0, 0, 0], ["Ag", "2c", "1/3", "2/3", 0.25], ["Al", "2d", "1/3", "2/3", 0.75]], "relaxed_in": "r²SCAN", "starting_structure": "a calculated one from the Alexandria database"}, "ground_state": {"method": "r²SCAN", "program": "our DFT code", "energy_above_hull_meV_per_atom": 38, "magnetic_order": "none"}, "notes_on_the_results": {"notes": ["The remaining notes are on the crystal's structure and ground state.", "Another structure of this formula, one from Alexandria in space group P-6m2, lies 15 meV per atom below the crystal."]}, "run_times": {"this_property": ["Our DFT code, r²SCAN single point with Bader charges (6 atoms, 968 k-points): 18 s on 4 vCPUs (Intel Xeon)."]}}